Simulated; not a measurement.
{"formula": "AuInTe2", "space_group": "Pbcn", "property": "electric field gradients and quadrupole couplings", "method": {"name": "r²SCAN+rVV10", "program": "dft", "known_error": "These runs use's own PAW data, which differ from the ground state's."}, "notes": ["The gradients are for atoms at rest. Vzz is the tensor's principal value of largest size. A coupling is the size of eQVzz/h, for the isotope's tabulated quadrupole moment Q (Stone, IAEA, INDC(NDS)-0833, 2021).", "Spin–orbit coupling is left out, which can move the gradients at and beside Au, In and Te. In our tests it moved some heavy elements' by next to nothing, and Bi's in Bi₂Se₃ by over half.", "The remaining notes are on the crystal's structure and ground state.", "The gap in r²SCAN+rVV10 is typically 20 to 30% too narrow, by our tests.", "With spin–orbit coupling a gap in r²SCAN+rVV10 is usually too narrow, so it needn't be nearer the real one than the gap without."], "values": {"sites": {"Au": {"Vzz_1e21_V_per_m2": -48.5, "asymmetry": 0.13, "Vzz_axis": "towards a neighbouring Te", "isotope": "197Au", "quadrupole_coupling_size_MHz": 642, "highest_NQR_line_MHz": 322}, "In": {"Vzz_1e21_V_per_m2": -0.94, "asymmetry": 0.79, "isotope": "115In", "quadrupole_coupling_size_MHz": 17.5, "highest_NQR_line_MHz": 2.76}, "Te": {"Vzz_1e21_V_per_m2": 12.8, "asymmetry": 0.6}}}, "structure": {"cell": {"a": 6.305, "b": 12.98, "c": 6.225}, "sites": [["Au", "4c", 0, 0.0929, 0.25], ["In", "4c", 0, 0.7497, 0.25], ["Te", "8d", 0.2114, 0.3855, 0.041]], "relaxed_in": "r²SCAN+rVV10", "starting_structure": "a calculated one from the Open Quantum Materials Database"}, "ground_state": {"method": "r²SCAN+rVV10", "program": "dft", "energy_above_hull_meV_per_atom": 9, "magnetic_order": "none"}, "notes_on_the_results": {"notes": ["Among the atoms of Au, Vzz lies along 2 different directions.", "By Löwdin's projections in the DFT code, Au's d orbitals hold 9.76 electrons, and dxy + dx²−y² − (dxz + dyz)/2 − dz² is +0.16, with z along the axis of Vzz. These counts move charge from anions to cations, so they compare only between sites with like neighbours, and to about 0.03 electron. A positive imbalance makes Vzz more positive, but uneven p orbitals, which aren't counted, often outweigh it.", "The gradient at Au is less sure than the known error says. Those of linear gold(I) were 11 to 38% too small, and those of square-planar gold(III) up to 1.9 mm/s off, most of all where the measured one is near zero."]}, "run_times": {"this_property": ["r²SCAN+rVV10 single point with electric field gradients (16 atoms, 72 k-points): 32 s on 4 vCPUs (Intel Xeon).", "r²SCAN+rVV10 single point (16 atoms, 72 k-points): 70 s on 4 vCPUs (AMD EPYC).", "Together these used 6.8 vCPU-minutes."]}}